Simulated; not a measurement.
{"formula": "SnSiO3", "space_group": "R-3", "property": "Seebeck coefficient against doping and temperature", "of": {"carriers": "electrons"}, "method": {"name": "Boltzmann equation at a constant relaxation time, on HSE06's bands with spin–orbit coupling, as our own script fitted them to its levels and r²SCAN's", "program": "The DFT code and BoltzTraP2 26.3.1", "known_error": "In our only tests with gaps over 1 eV in r²SCAN, on three oxides and TiCoSb, whose gaps reach 2.2 eV, it fell short of all 14 measured coefficients, typically by a third."}, "notes": ["BoltzTraP2 interpolated the bands from 333 k-points that symmetry leaves distinct, and misses further points near the edges by about 1 meV.", "Each mass is that of one parabolic band with as many electrons and the same conductivity or Seebeck coefficient.", "The values without an axis are for grains of all orientations side by side.", "While one sign of carrier conducts, the coefficient depends on how the relaxation time changes with energy, and not on its length. The second set of values has scattering in proportion to the density of states, which in doped crystals missed measurements by more, nearly always falling short, and sometimes had the wrong sign.", "The highest power factor is sought among the dopings of 10¹⁷ to 10²¹ per cm³ that give the coefficient the carriers' own sign, and leave the Fermi level within 0.5 eV of the gap.", "Doping only moves the Fermi level in the static crystal's bands, which is crude at 10²¹ per cm³. Phonon drag and polarons are left out, and whether the crystal can be so doped or so heated isn't calculated.", "The remaining notes are on the crystal's structure and ground state.", "The gap in r²SCAN+rVV10 is typically 20 to 30% too narrow, by our tests."], "caution": "The crystal's structure or ground state is in some doubt; see the notes after the results.", "structure": {"cell": {"a": 4.69, "c": 20.961}, "sites": [["Sn", "6c", 0, 0, 0.1043], ["Si", "6c", 0, 0, 0.3333], ["O", "18f", 0.0003, 0.3714, 0.0466]], "relaxed_in": "r²SCAN+rVV10", "starting_structure": "a calculated one from the Open Quantum Materials Database"}, "values": {"net_doping_per_cm3": [1e+18, 1e+19, 1e+20, 1e+21], "seebeck_coefficient_microvolt_per_K": {"300 K": [-630, -431, -234, -58], "600 K": [-691, -492, -294, -103], "900 K": [-726, -527, -329, -134]}, "seebeck_coefficient_with_scattering_by_density_of_states_microvolt_per_K": {"300 K": [-618, -420, -226, -55], "600 K": [-685, -487, -289, -99], "900 K": [-720, -521, -323, -127]}, "seebeck_coefficient_by_axis_microvolt_per_K": {"a": {"300 K": [-630, -432, -234, -58], "600 K": [-691, -492, -294, -103], "900 K": [-726, -527, -329, -133]}, "c": {"300 K": [-623, -425, -228, -59], "600 K": [-689, -491, -293, -106], "900 K": [-729, -531, -333, -141]}}, "conductivity_over_relaxation_time_1e18_per_ohm_m_s": {"300 K": [0.031, 0.31, 3.1, 30], "600 K": [0.031, 0.31, 3.1, 30], "900 K": [0.03, 0.3, 3.0, 29]}, "conductivity_over_relaxation_time_by_axis_1e18_per_ohm_m_s": {"a": {"300 K": [0.044, 0.44, 4.4, 42], "600 K": [0.043, 0.43, 4.3, 42], "900 K": [0.042, 0.42, 4.2, 41]}, "c": {"300 K": [0.0064, 0.064, 0.62, 5.8], "600 K": [0.006, 0.06, 0.6, 5.8], "900 K": [0.0059, 0.059, 0.59, 5.9]}}, "fermi_level_above_the_conduction_band_bottom_eV": {"300 K": [-0.13, -0.07, -0.01, 0.13], "600 K": [-0.31, -0.19, -0.06, 0.12], "900 K": [-0.5, -0.32, -0.13, 0.11]}, "conductivity_mass_in_electron_masses": {"300 K": [0.9, 0.9, 0.9, 0.93], "600 K": [0.92, 0.92, 0.92, 0.94], "900 K": [0.94, 0.94, 0.94, 0.96]}, "seebeck_mass_in_electron_masses": {"300 K": [2.9, 2.9, 2.8, 2.0], "600 K": [2.3, 2.3, 2.3, 1.9], "900 K": [2.0, 2.0, 2.0, 1.7]}, "highest_power_factor_over_relaxation_time_1e10_W_per_m_K2_s": {"300 K": 19, "600 K": 38, "900 K": 55}, "doping_at_that_power_factor_per_cm3": {"300 K": 2e+20, "600 K": 4e+20, "900 K": 6e+20}, "seebeck_coefficient_at_that_power_factor_microvolt_per_K": {"300 K": -166, "600 K": -167, "900 K": -172}, "gap_of_these_bands_eV": 2.34}, "ground_state": {"method": "r²SCAN+rVV10", "program": "dft", "energy_above_hull_meV_per_atom": 50, "magnetic_order": "none"}, "notes_on_the_results": {"notes": ["The bands are r²SCAN's, corrected by a fit to HSE06's own levels at 45 k-points. Near the edges the fit misses a point that is left out of it by about 1 meV, on average.", "The bands have a gap of 2.34 eV, against a gap of 1.86 eV in r²SCAN with spin–orbit coupling.", "Within 0.3 eV of their bottom, the conduction bands have minima at a point near k = (0.33, 0.29, 0.39) (2 valleys). Here k is in the reciprocal axes of the conventional cell. Valleys with a barrier of under 15 meV between them count as one.", "The remaining notes are on the crystal's structure and ground state.", "Another structure of this formula, one from the Materials Project in space group P2/c, lies 12 meV per atom below the crystal."]}, "run_times": {"this_property": ["r²SCAN single point, 2 runs (10 atoms): 7 s (81 k-points) and 10 s (320 k-points) on 4 vCPUs (AMD EPYC).", "r²SCAN single point with band energies, 3 runs (10 atoms, 81 k-points): from 8 s (bands at 41 k-points) to 11 s (bands at 38 k-points) on 4 vCPUs (AMD EPYC), summing to 29 s.", "r²SCAN+SOC single point with band energies, 5 runs (10 atoms, 81 k-points): from 6 s (bands at 9 k-points) to 20 s (bands at 163 k-points) on 16 vCPUs (AMD EPYC), summing to 60 s.", "Gaussian-process model of a hybrid's correction to the bands, 3 runs: 1 s each on 4 vCPUs (Intel Xeon), summing to 3 s.", "HSE06+SOC single point with band energies, 2 runs (10 atoms, 49 k-points, light settings): 52 s (bands at 16 k-points) and 67 s (bands at 20 k-points) on 16 vCPUs.", "BoltzTraP2, band interpolation and Boltzmann transport (10 atoms, 3 bands, 333 irreducible k-points): 5 s on 4 vCPUs (Intel Xeon).", "BoltzTraP2, band interpolation and search for valleys (10 atoms, 3 bands, 333 irreducible k-points): 4 s on 4 vCPUs (Intel Xeon).", "Together these used 52 vCPU-minutes."]}}